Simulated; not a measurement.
{"formula": "LiPdPSe4", "space_group": "I4/mcm", "property": "refractive index and optical absorption", "method": {"name": "r²SCAN by independent particles, moved to HSE06's gap, without excitons, local fields, phonons or spin–orbit coupling", "program": "dft", "known_error": "In our tests on 54 crystals with direct gaps over 1.2 eV, it missed the refractive index measured below the gap by 3% on average, while Abbe numbers were about a quarter too high, and absorption near the edge was often only half the measured."}, "notes": ["The onsets share the error of HSE06's gap. In our tests on nine compounds of Pd, Pt or Ir without moments, none an oxide, fluoride or chloride, HSE06 missed the measured gap by 0.3 eV on average, either way.", "Coordinates of k are in the reciprocal axes of the conventional cell."], "caution": "Some of these results are doubtful; see the notes after them.", "values": {"refractive_index_at_long_wavelengths": 2.67, "electronic_permittivity": 7.14, "refractive_index_at_589_nm": 3.2, "refractive_index_at_589_nm_by_polarisation": {"across c": 2.76, "along c": 3.93}, "birefringence_at_long_wavelengths": 0.633, "birefringence_at_589_nm": 1.176, "abbe_number": null, "onset_of_direct_absorption_at_1_per_μm_eV": 2.17, "onset_above_band_gap_eV": 0.67, "onset_of_direct_absorption_at_10_per_μm_eV": 2.44, "direct_absorption_at_589_nm_per_μm": 0.3, "efficiency_of_an_ideal_solar_cell_0.5_μm_thick_by_direct_absorption_percent": 12.6}, "structure": {"cell": {"a": 7.349, "c": 13.031}, "sites": [["Li", "4a", 0, 0, 0.25], ["Pd", "4d", 0, 0.5, 0], ["P", "4b", 0, 0.5, 0.25], ["Se", "16l", 0.1611, 0.6611, 0.1385]], "relaxed_in": "r²SCAN", "starting_structure": "a calculated one from the Open Quantum Materials Database"}, "ground_state": {"method": "r²SCAN", "program": "dft", "energy_above_hull_meV_per_atom": 48, "magnetic_order": "none"}, "notes_on_the_results": {"notes": ["Every transition is moved up by 0.67 eV, which makes the least direct gap 2.00 eV, as in HSE06. The band gap in HSE06 is 1.51 eV, and without phonons nothing is absorbed between the two.", "The transition across r²SCAN's least direct gap, at the zone-boundary point k = (0.5, 0.5, 0), is forbidden or nearly so: its Kane energy 2|p|²/m is under 0.01 eV. The first transition at that point whose mean Kane energy is 1 eV or more lies 0.32 eV higher.", "Some polarisation reaches 1 per μm at 2.14 eV, and at 2.28 eV all of them do, a spread of 0.14 eV. By axis, it is first reached at 2.28 eV across c and 2.14 eV along c.", "Up to 9 eV, the mean ε₂, smoothed by 0.1 eV, has 5 peaks, of which the lowest in energy and the most prominent are 8.1 at 3.1 eV, 6.9 at 4.2 eV, 5.8 at 5.3 eV and 7.6 at 6.7 eV.", "Light of 589 nm lies above the direct gap, so the index there is the real part of a complex one, which we haven't tested and which can change fast with the wavelength. The mean index rises by 0.5613 from 656 to 486 nm, for an Abbe number of 3.9, which doesn't count, since the crystal absorbs at or near those wavelengths.", "Sunlight (AM1.5G) offers 28.7 mA/cm² above the band gap of 1.51 eV, of which a film 500 nm thick on a mirror, with no reflection at its front, absorbs 11.6 by direct transitions. With only the radiative loss of a perfect absorber with that gap, a film's efficiency would be 12.6%. With so indirect a gap a real film also absorbs with a phonon's help, as silicon does, and could be far more efficient.", "The remaining notes are on the crystal's structure and ground state.", "At its size, the gap in r²SCAN is typically 20 to 40% too narrow, by our tests, and can be under half the real one."]}, "run_times": {"this_property": ["HSE06 single point with band energies (14 atoms, 75 k-points, bands at 3 k-points): 71 s on 16 vCPUs (Intel Xeon).", "r²SCAN single point with independent-particle optics (14 atoms, 5×5×5 k-mesh, 165 bands, k·p interpolation between the k-points): 3.5 min on 4 vCPUs (Intel Xeon).", "r²SCAN single point with independent-particle optics (14 atoms, 5×5×5 k-mesh, 1 k-point for the optics, 32 empty bands): 32 s on 4 vCPUs (Intel Xeon).", "Together these used 35 vCPU-minutes."]}}